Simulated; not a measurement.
{"formula": "MgFePd2", "space_group": "P4/mmm", "property": "band gap", "method": {"name": "HSE06, without phonons or spin–orbit coupling", "program": "dft", "known_error": "In our tests HSE06 closed several narrow gaps, of up to 0.3 eV, and an optical one of 0.75 eV. A zero can also be false where the real crystal has a lower symmetry."}, "notes": ["The remaining notes are on the crystal's structure and ground state.", "r²SCAN puts the magnetic metals Cr, Fe and Co too low in energy beside many of their compounds, so one that has been made can seem unstable, most of all where that element is among its competing phases.", "r²SCAN can give a metal moments that are too large, or that the real one lacks, and can choose the wrong order."], "caution": "The crystal's structure or ground state is in some doubt; see the notes after the results.", "structure": {"cell": {"a": 2.965, "c": 6.784}, "sites": [["Mg", "1a", 0, 0, 0], ["Fe", "1b", 0, 0, 0.5], ["Pd", "2h", 0.5, 0.5, 0.2678]], "relaxed_in": "r²SCAN", "starting_structure": "a calculated one from the Alexandria database"}, "values": {"band_gap_eV": 0.0}, "ground_state": {"method": "r²SCAN", "program": "dft", "energy_above_hull_meV_per_atom": 65, "band_gap_eV": 0.0, "magnetic_order": "antiferromagnetic", "kind_of_order_is_decided_in_this_method": false}, "notes_on_the_results": {"notes": ["The remaining notes are on the crystal's structure and ground state.", "The magnetic order is undecided, since the lowest states are too close to rank with confidence."]}, "run_times": {"this_property": ["HSE06 single point with band energies (8 atoms, 162 k-points, bands at 10 k-points, spin-polarised): 26 s on 16 vCPUs (AMD EPYC).", "HSE06 single point (8 atoms, 162 k-points, spin-polarised): 15 s on 16 vCPUs (AMD EPYC).", "Together these used 11 vCPU-minutes."]}}